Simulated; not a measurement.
{"formula": "C24H16Au2N8Pt", "space_group": "P-1", "property": "spin–orbit splittings at the band edges", "method": {"name": "r²SCAN with spin–orbit coupling", "program": "dft", "known_error": "In our tests on 11 semiconductors with no atom heavier than tellurium, r²SCAN's split-off energies were typically 5% under the measured ones (in Carrier and Wei, arXiv:cond-mat/0403409), while its gaps are usually too narrow, and its spin splittings have had only one test against measurement (Sakano et al., arXiv:1205.3005)."}, "notes": ["The bands, and so the gap, were made self-consistent with spin–orbit coupling, with no atom moved.", "The crystal has an inversion, which with time reversal keeps every level twofold, so no band's spins are split.", "Coordinates of k are in the reciprocal axes of the conventional cell."], "caution": "The crystal's structure or ground state is in some doubt; see the notes after the results.", "structure": {"cell": {"a": 6.924, "b": 9.207, "c": 9.148, "alpha": 75.03, "beta": 77.1, "gamma": 79.98}, "sites": [["Pt", "1a", 0, 0, 0], ["Au", "2i", 0.3429, 0.0211, 0.161], ["C", "2i", 0.0908, 0.3007, 0.7852], ["C", "2i", 0.1322, 0.3949, 0.6404], ["C", "2i", 0.1579, 0.0884, 0.6797], ["C", "2i", 0.1809, 0.3339, 0.5115], ["C", "2i", 0.1966, 0.1781, 0.532], ["C", "2i", 0.202, 0.924, 0.7178], ["C", "2i", 0.2485, 0.7162, 0.9206], ["C", "2i", 0.2621, 0.2427, 0.129], ["C", "2i", 0.2881, 0.8377, 0.6111], ["C", "2i", 0.3405, 0.6256, 0.8191], ["C", "2i", 0.3553, 0.6859, 0.6624], ["C", "2i", 0.3934, 0.7983, 0.2316], ["N", "2i", 0.0957, 0.1512, 0.8042], ["N", "2i", 0.1738, 0.8604, 0.8716], ["N", "2i", 0.1963, 0.3686, 0.1249], ["N", "2i", 0.4022, 0.669, 0.2874], ["H", "2i", 0.0564, 0.3452, 0.8876], ["H", "2i", 0.1249, 0.5148, 0.6315], ["H", "2i", 0.2128, 0.4053, 0.3966], ["H", "2i", 0.2372, 0.673, 0.0434], ["H", "2i", 0.2428, 0.1268, 0.4336], ["H", "2i", 0.3062, 0.8887, 0.4888], ["H", "2i", 0.3989, 0.5096, 0.8635], ["H", "2i", 0.423, 0.617, 0.5802]], "relaxed_in": "r²SCAN+rVV10", "starting_structure": "a measured one from the Crystallography Open Database"}, "values": {"r²SCAN_gap_without_the_coupling_eV": 1.85, "r²SCAN_gap_with_the_coupling_eV": 1.75, "valence_top_at": "zone-boundary point k = (0.5, 0.5, 0.5)", "conduction_bottom_at": "zone-boundary point k = (0, 0.5, 0.5)", "valence_spin_splitting_meV": 0, "valence_spin_splitting_coefficient_α_eV_Å": 0, "conduction_spin_splitting_meV": 0, "conduction_spin_splitting_coefficient_α_eV_Å": 0}, "ground_state": {"method": "r²SCAN+rVV10", "program": "dft", "energy_above_hull_meV_per_atom": 256, "magnetic_order": "none"}, "notes_on_the_results": {"notes": ["Without the coupling, neither edge is a threefold level that lies clear of the other bands, so no split-off energy is given.", "The remaining notes are on the crystal's structure and ground state.", "In our tests on crystals of molecules, so narrow a gap in r²SCAN+rVV10 was typically 25 to 40% narrower than HSE06's."]}, "run_times": {"this_property": ["r²SCAN single point, 2 runs (51 atoms): 7 s (18 k-points) and 28 s (80 k-points) on 16 vCPUs (Intel Xeon).", "r²SCAN single point with band energies, 2 runs (51 atoms, 18 k-points): 24 s (bands at 94 k-points) and 30 s (bands at 61 k-points) on 16 vCPUs (Intel Xeon).", "r²SCAN+SOC single point with band energies (51 atoms, 18 k-points, with a search for the band edges over many further k-points): 49 s on 16 vCPUs (Intel Xeon).", "Together these used 37 vCPU-minutes."]}}